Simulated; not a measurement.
{"formula": "Y8PtAs3Se4", "space_group": "R-3m", "property": "plasma frequency and Fermi velocity", "method": {"name": "r²SCAN", "program": "The DFT code and BoltzTraP2 26.3.1", "known_error": "In our tests on 28 metals, its plasma frequencies missed the measured ones by 13% in the median and were mostly too high, most of all in the magnets Fe and FeSn, at 1.7 and 2.6 times the measured."}, "notes": ["BoltzTraP2 interpolated the bands from 1064 irreducible k-points. The sums over the Fermi surface are at 300 K, without spin–orbit coupling. The plasma frequency is Drude's, unscreened. All electrons are taken to have one mean free path λ, which isn't calculated. Correlations that make electrons heavier are left out.", "These are the figures of the magnetic order that is given, and can change much with that order."], "caution": "The crystal's structure or ground state is in some doubt; see the notes after the results.", "values": {"plasma_frequency_eV": 2.22, "rms_fermi_velocity_1e5_m_per_s": 3.03, "resistivity_times_mean_free_path_1e-16_ohm_m2": 34.4, "lowest_plasma_frequency_eV": 2.2, "highest_plasma_frequency_eV": 2.26, "resistivity_times_mean_free_path_along_best_axis_1e-16_ohm_m2": 33.8, "resistivity_times_mean_free_path_along_worst_axis_1e-16_ohm_m2": 35.4, "spin_polarisation_of_current_percent": -7}, "structure": {"cell": {"a": 8.18, "c": 20.275}, "sites": [["Y", "6c", 0, 0, 0.2544], ["Y", "18h", 0.1638, 0.8362, 0.079], ["Pt", "3a", 0, 0, 0], ["As", "9e", 0.5, 0, 0], ["Se", "3b", 0, 0, 0.5], ["Se", "9d", 0.5, 0, 0.5]], "relaxed_in": "r²SCAN", "starting_structure": "a calculated one from the Alexandria database"}, "ground_state": {"method": "r²SCAN", "program": "dft", "energy_above_hull_meV_per_atom": 31, "magnetic_order": "ferromagnetic", "kind_of_order_is_decided_in_this_method": false}, "notes_on_the_results": {"notes": ["The plasma frequency is 2.20 eV in the ab plane and 2.26 along c, with a root mean square of 2.22.", "The resistivity times λ is 33.8 × 10⁻¹⁶ Ω m² in the ab plane and 35.4 along c, with a harmonic mean of 34.4.", "The mean plasma frequency is 1.51 eV for the majority spin and 1.63 eV for the minority spin, which add in squares. In these sums the two spins have 0.29 and 0.21 states per eV and atom, with root-mean-square velocities of 2.72 and 3.40 × 10⁵ m/s. With one relaxation time, the current's spin polarisation is 7%, in favour of the minority spin.", "The remaining notes are on the crystal's structure and ground state.", "The magnetic order is undecided, since the lowest states are too close to rank with confidence. DFT often gives a metal weak moments that the real one lacks, so this one's may not be real."]}, "run_times": {"this_property": ["r²SCAN single point with band energies, 10 runs (16 atoms, 8×8×8 k-mesh, spin-polarised): from 27 s (bands at 65 k-points) to 2.2 min (bands at 320 k-points) on 16 vCPUs, summing to 13 min.", "BoltzTraP2, band interpolation and Boltzmann transport, 5 runs (16 atoms): from 2 s (11 bands, 32 irreducible k-points) to 9 s (12 bands, 1,064 irreducible k-points) on 4 vCPUs (Intel Xeon), summing to 21 s.", "Together these used 3.4 vCPU-hours."]}}